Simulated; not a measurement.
{"formula": "MgMnCu4Al2", "space_group": "P4/mmm", "property": "magnetic ground state among collinear orders", "method": {"name": "r²SCAN", "program": "dft", "known_error": "On metals of V to Ni other than oxides and halides in our tests, it told rightly whether a magnet has a net moment or is an antiferromagnet in 82 of 96, made strong magnets' net moments 14% too large on average, and gave moments to 13 of 22 that have no magnetic order. Its competing phases and elements may have used any of our builds. Put on one zero, their energies agreed within 0.13 meV per atom in nine of ten, but about one magnetic run in fifty ended in another state."}, "notes": ["The moments are spins alone, and a site's is that within a sphere whose radius is about 0.4 of its atom's shortest bond.", "A label such as Al2 counts that element's sites, in the structure's order.", "Moments that are too large can reverse the polarisation's sign, as they do in iron.", "In our tests r²SCAN made most magnetic metals' net moments too large, a few by over half. A weak moment can be several times too large, and even a large one may not be real."], "caution": "Some of these results are doubtful; see the notes after them.", "values": {"magnetic_order": "ferromagnetic", "kind_of_order_is_decided_in_this_method": true, "net_moment_μB_per_formula_unit": 3.84, "magnetisation_T": 0.42, "site_moments_μB": {"Mn": 3.76, "Al2": -0.04}, "spin_polarisation_at_fermi_level_percent": -7, "list_of_orders": [{"order": "parallel spins", "energy_meV_per_magnetic_atom": 0}, {"order": "spins opposed in none of the Mn–Mn pairs at 4.22 Å and half at 5.99 Å", "energy_meV_per_magnetic_atom": 7.1}, {"order": "spins opposed in none of the Mn–Mn pairs at 4.22 Å and all at 5.99 Å", "energy_meV_per_magnetic_atom": 17.4}, {"order": "spins opposed in all of the Mn–Mn pairs at 4.22 Å and none at 5.99 Å", "energy_meV_per_magnetic_atom": 30}]}, "structure": {"cell": {"a": 4.238, "c": 5.95}, "sites": [["Mg", "1a", 0, 0, 0], ["Mn", "1d", 0.5, 0.5, 0.5], ["Cu", "4i", 0, 0.5, 0.2596], ["Al", "1b", 0, 0, 0.5], ["Al", "1c", 0.5, 0.5, 0]], "relaxed_in": "r²SCAN", "starting_structure": "a calculated one from the Open Quantum Materials Database"}, "ground_state": {"method": "r²SCAN", "program": "dft", "energy_above_hull_meV_per_atom": 37}, "notes_on_the_results": {"notes": ["By their coarse meshes of k-points, the list's energies can be several meV off.", "The polarisation is averaged over about 0.1 eV, and is negative since it favours the minority spin.", "This is the lowest state found from seven collinear starts. The list's distances and energies, per Mn, are from rougher runs with fewer k-points, on the structure relaxed from parallel spins. With the two compared states relaxed and with the full k-points, the best other state (spins opposed in none of the pairs at 4.22 Å and all at 5.99 Å) lies 16.8 meV per Mn higher. The list leaves out further states, from +81 up."]}}